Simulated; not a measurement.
{"formula": "Ba3MgTa2O9", "space_group": "P-3m1", "property": "the band gap in LAK, TASK, mTASK or HLE17, semilocal stand-ins for a hybrid", "method": {"name": "a meta-GGA made for gaps, starting from the crystal as relaxed in r²SCAN", "program": "VASP 6.6.1", "settings": {"functional": "LAK"}, "run_in": "LAK", "in_general": "Each meta-GGA is self-consistent on the ground state's structure and magnetic order, without spin–orbit coupling. In our tests against measured gaps, mean errors for s–p semiconductors and wide-gap insulators were: TASK +0.1 and −0.5 eV, mTASK +0.4 and +0.5, LAK −0.2 and −2.4, HLE17 −0.3 and −1.7, and r²SCAN −0.6 and −2.5. All were low for oxides with empty d shells, and TASK averaged −0.7 in oxides and fluorides. VASP gives the levels, and our own scripts find the band edges. Any check in GPAW calls Libxc through a wrapper of our own for LAK and HLE17, and makes some of its PAW files afresh."}, "structure": {"cell": {"a": 5.781, "c": 7.102}, "sites": [["Ba", "1a", 0, 0, 0], ["Ba", "2d", "1/3", "2/3", 0.3363], ["Mg", "1b", 0, 0, 0.5], ["Ta", "2d", "1/3", "2/3", 0.823], ["O", "3e", 0.5, 0, 0], ["O", "6i", 0.1719, 0.8281, 0.6752]], "relaxed_in": "r²SCAN", "starting_structure": "a measured one from the Crystallography Open Database"}, "values": {"band_gap_in_LAK_in_eV": 4.11, "excess_of_the_least_direct_gap_over_the_band_gap_in_LAK_in_eV": 0.2}, "notes_on_the_results": {"notes": ["Band gap in LAK, by VASP, on the structure that r²SCAN gave: 4.11 eV, indirect, from A to Γ. The least direct gap is 4.31 eV, at Γ.", "Band gap in r²SCAN itself, by our DFT code in the ground state: 3.89 eV, indirect, from A to Γ."]}, "run_times": {"this_calculation": ["VASP, LAK ground state and band-edge search (15 atoms, 4×4×4 k-mesh): 4.6 min on 16 vCPUs (AMD EPYC)."]}}